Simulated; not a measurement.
{"fragment": "HCHO", "formula": "CH2O", "covered_by": "dmbd*, 2 in the cell, or 1.3 a nm²", "abbreviations": {"dmbd": "2,3-dimethylbutadiene, C6H10"}, "face": "Ru(0001)", "about": "Part of a network of reactions for the thermal atomic layer deposition of Ru on itself. The slab was cut from the crystal at rev-vdW-DF2's lattice (a = 2.711, c = 4.276 Å), and is 6.4 Å thick, with its lowest 50% of atoms held. In rev-vdW-DF2's tests of this slab with Cl, CO and an adatom, a finer k-mesh than the energies' moved an energy of adsorption by up to 0.01 eV (0.5%), a wider cell (where the site was the same) by 0.01 eV (0.6%), and more held layers by 0.07 eV (3.3%), where the percentages are of those energies' mean size.", "method": "Plane-wave PAW DFT in our DFT code. rev-vdW-DF2 made the structures and vibrations, from starts that learned potentials proposed, and r²SCAN+rVV10, optB88-vdW and RPBE are single points on those structures. optB88-vdW is close kin to rev-vdW-DF2, so their agreement shows little. RPBE has no dispersion, so it binds large fragments too weakly, to the slab and to each other. A star marks what is adsorbed. Energies are electronic, with no zero-point energy unless they say so. PET-MAD ran with D3 dispersion. The slab is Ru100, with its lowest 50 atoms held, in a cell of 1.59 nm² by 25 Å, with a dipole correction. Its k-mesh is 2×2 shifted for structures and 3×3 shifted for energies, which are extrapolated from a Gaussian smearing of 0.2 eV. Each energy had a search for lower electronic states. rev-vdW-DF2's also tested for a magnet, and the other methods have spin only where it found one. In a bond or a structure the slab's atoms are marked (s) and the layer's (l), and z is from the slab's highest atom under the layer alone. Atoms count as bonded within 1.22 times the sum of their covalent radii plus 0.1 Å, and hollows of different stacking aren't told apart. Wavenumbers are with the slab held still, so by the reduced mass the stretch of a bond to one of its atoms is too low, by up to about half where that atom is much the lighter. The layer is held still too, so the stretch of a heavy atom's bond to one of its light atoms can be several times too low. The layer's copies are spectators, and whatever the equation names is added to them. Every structure has that same count, which stay whole on the slab but are arranged anew, and its energy is taken against the layer alone, as its own search arranged it, which needn't be the lowest way. What is added can squeeze the spectators into the rest of a small cell, which can cost more than on a wide face at this coverage. Only a metal atom that is added, bare or in a complex, may bond to spectators, and not if one of its ligands is their like. Any other bond to one counts as another species, and so as another step. Whether such a layer would form, or last at a process's temperature, isn't tested here.", "the_layer_alone_in_rev-vdW-DF2": {"copies_by_their_bonds": {"C to 1 Ru (×2); C to 2 Ru; C to 3 Ru; H to 1 Ru (×2)": 1, "C to 1 Ru (×3); C to 3 Ru": 1}}, "known_errors": ["Against 9 binding energies of H, O and small molecules on Ru, Rh and Ir, derived from measurements, the mean absolute error was 0.33 eV (29% of the mean size) in rev-vdW-DF2, 0.49 (43%) in r²SCAN+rVV10, 0.33 (29%) in optB88-vdW and 0.29 (25%) in RPBE. In rev-vdW-DF2, all of them were too strong. RPBE's error is mostly that of NH₃ and two alkanes, which it binds too weakly or not at all. In rev-vdW-DF2, 7 differences between them of over 0.2 eV (0.61 on average) were 25% off, and 100% had the right sign. So rev-vdW-DF2 missed our pass mark (0.2 eV and 25%, with differences under 50% off and 85% right in sign). Trends between faces are barely tested. No measured case had a halogen, a precursor or a large ligand, or was on Mo or a compound.", "That check is of clean faces. Among spectators only two values were checked, water's binding among O on Ru and CO's barrier to burning among O on Rh (with 0.44 of a layer, against the measured 0.5), and the mean absolute error was 0.18 eV (20% of the mean size) in rev-vdW-DF2, 0.33 (37%) in r²SCAN+rVV10, 0.18 (21%) in optB88-vdW and 0.27 (30%) in RPBE. These are too few for a pass.", "A lower arrangement may exist. A fragment that is no step's reactant has seldom had such a start.", "Of 161 random states and tops on covered faces, a search twice as long from another seed found one lower by over 0.1 eV for 29 (18%), by 1.12 eV at most, and only a higher one for 25. It found one for 1 of the 2 that had none.", "In 14 random cases with no spin in the narrower cells, VASP's r²SCAN+rVV10 gave the saddles' heights over their two ends within 0.008 eV of this program's on average (1.0% of their mean size), and 0.04 eV at worst."], "search": "The learned potential PET-MAD relaxed 73 starts, and then 32 changes to the lowest. Another learned potential relaxed the lowest again. DFT relaxed 4 of the proposed structures.", "reaction": "HCHO(g) → HCHO*", "its_energy_eV": {"covered": {"rev-vdW-DF2": -1.47, "r²SCAN+rVV10": -1.69, "optB88-vdW": -1.46, "RPBE": -0.56, "range": "1.13 eV, 87% of their mean size (0.23 eV without RPBE)", "signs": "agree"}, "clean": {"rev-vdW-DF2": -1.39, "r²SCAN+rVV10": -1.61, "optB88-vdW": -1.36, "RPBE": -0.59}}, "rise_from_the_clean_face_eV": {"rev-vdW-DF2": -0.08, "r²SCAN+rVV10": -0.08, "optB88-vdW": -0.1, "RPBE": 0.03, "range": "0.13 eV, of values near zero (0.02 eV without RPBE)", "signs": "too near zero to tell"}, "in_rev-vdW-DF2": {"bonded": "C to 1 Ru; O to 2 Ru", "bonded_on_the_clean_face": "C to 1 Ru; O to 2 Ru", "bonds_to_the_slab_Å": {"C1–Ru(s)": [2.13], "O4–Ru(s)": [2.15, 2.17]}, "own_bonds_Å": {"C1–H2": 1.1, "C1–H3": 1.1, "C1–O4": 1.42}, "bader_charge_e": -0.67, "bader_charges_e": {"C1": 0.29, "H2": 0.01, "H3": 0.01, "O4": -0.98}, "work_function_eV": {"the_layer_alone": 4.05, "with_it": 4.04}, "wavenumbers_cm-1": "153 212 242 384 472 603 876 1083 1131 1401 2879 2949", "to_the_nearest_spectators_Å": ["O4–H(l) 2.32", "H2–H(l) 2.42"], "structure_Å": "C1 0.00 0.00 1.89; H2 -0.20 -0.93 2.44; H3 0.71 0.65 2.43; O4 -1.21 0.69 1.62; Ru(s) 0.74 -0.41 -0.07; Ru(s) -1.98 -0.36 -0.09; Ru(s) -0.66 1.91 -0.09; H(l) -3.22 1.71 2.15; H(l) -2.02 -2.44 2.97"}, "notes": ["Some of the clean face's values are from a cell of another width."], "run_times": ["a search for a fragment's layers with the learned potential PET-MAD (212 atoms): 4,407 s on 16 vCPUs (AMD EPYC).", "anneals by molecular dynamics, and relaxations with a learned potential, and not DFT (132 atoms): 113 s on one shared H100.", "relaxations with a learned potential, and not DFT, 2 runs (132 to 136 atoms): 1 to 2 s each on one shared H100.", "rev-vdW-DF2 relaxation of a slab in our DFT code, 8 runs (132 to 136 atoms): 158 to 582 s each on 16 vCPUs (AMD EPYC, Intel Xeon).", "a run of our DFT code that needed more memory (132 atoms): 815 s on 16 vCPUs (AMD EPYC).", "rev-vdW-DF2 single point on a slab in our DFT code, with a search for lower electronic states (132 atoms): 463 s on 32 vCPUs (AMD EPYC).", "a search for a fragment's poses with the learned potential PET-MAD (104 atoms): 192 s on 16 vCPUs (AMD EPYC).", "a search for a fragment's poses among spectators with the learned potential PET-MAD (136 atoms): 585 s on 16 vCPUs (Intel Xeon).", "r²SCAN+rVV10 single point on a slab in our DFT code, with a search for lower electronic states, 2 runs (132 to 136 atoms): 349 to 380 s each on 16 vCPUs (AMD EPYC).", "optB88-vdW single point on a slab in our DFT code, with a search for lower electronic states, 2 runs (132 to 136 atoms): 102 to 504 s each on 16 vCPUs (AMD EPYC, Intel Xeon).", "RPBE single point on a slab in our DFT code, with a search for lower electronic states, 2 runs (132 to 136 atoms): 103 to 115 s each on 16 vCPUs (AMD EPYC).", "rev-vdW-DF2 single point on a slab in our DFT code, with a search for lower electronic states, 2 runs (132 to 136 atoms): 83 to 1,005 s each on 16 vCPUs (AMD EPYC).", "rev-vdW-DF2 force constants of an adsorbate by finite differences in our DFT code (136 atoms): 1,029 s on 16 vCPUs (AMD EPYC)."]}